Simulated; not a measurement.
{"formula": "SrCaNi2P2", "space_group": "P-3m1", "property": "plasma frequency and Fermi velocity", "method": {"name": "r²SCAN", "program": "The DFT code and BoltzTraP2 26.3.1", "known_error": "In our tests on 28 metals, its plasma frequencies missed the measured ones by 13% in the median and were mostly too high, most of all in the magnets Fe and FeSn, at 1.7 and 2.6 times the measured."}, "notes": ["BoltzTraP2 interpolated the bands from 606 irreducible k-points. The sums over the Fermi surface are at 300 K, without spin–orbit coupling. The plasma frequency is Drude's, unscreened. All electrons are taken to have one mean free path λ, which isn't calculated. Correlations that make electrons heavier are left out."], "structure": {"cell": {"a": 3.86, "c": 8.719}, "sites": [["Sr", "1a", 0, 0, 0], ["Ca", "1b", 0, 0, 0.5], ["Ni", "2d", "1/3", "2/3", 0.2604], ["P", "2d", "1/3", "2/3", 0.7391]], "relaxed_in": "r²SCAN", "starting_structure": "a calculated one from the Alexandria database"}, "values": {"plasma_frequency_eV": 4.56, "rms_fermi_velocity_1e5_m_per_s": 4.69, "resistivity_times_mean_free_path_1e-16_ohm_m2": 13.5, "lowest_plasma_frequency_eV": 0.76, "highest_plasma_frequency_eV": 5.56, "resistivity_times_mean_free_path_along_best_axis_1e-16_ohm_m2": 9.23, "resistivity_times_mean_free_path_along_worst_axis_1e-16_ohm_m2": 215}, "ground_state": {"method": "r²SCAN", "program": "dft", "energy_above_hull_meV_per_atom": 30, "magnetic_order": "none"}, "notes_on_the_results": {"notes": ["The plasma frequency is 5.56 eV in the ab plane and 0.76 along c, with a root mean square of 4.56. On their own k-mesh, these sums have 0.68 states per eV and atom at the Fermi level.", "The resistivity times λ is 9.23 × 10⁻¹⁶ Ω m² in the ab plane and 215 along c, with a harmonic mean of 13.5."]}, "run_times": {"this_property": ["r²SCAN single point with band energies, 2 runs (6 atoms, 500 k-points): 11 s (bands at 202 k-points) and 13 s (bands at 100 k-points) on 4 vCPUs (AMD EPYC).", "r²SCAN single point with band energies, 3 runs (6 atoms, 500 k-points): from 8 s to 8 s (both of those: bands at 320 k-points) on 16 vCPUs (AMD EPYC), summing to 24 s.", "BoltzTraP2, band interpolation and Boltzmann transport, 3 runs (6 atoms, 4 bands): from 7 s (100 irreducible k-points) to 10 s (606 irreducible k-points) on 4 vCPUs (AMD EPYC), summing to 25 s.", "Together these used 9.7 vCPU-minutes."]}}